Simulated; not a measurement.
{"material": "monolayer phosphorene on ZrC(100)", "family": "contacts to monolayer semiconductors", "design": {"channel": "phosphorene", "contact": "ZrC", "face": null}, "system": "monolayer phosphorene on ZrC(100)", "channel": "phosphorene", "contact": "ZrC", "contact_structure": "rock salt", "contact_face": "(100)", "method": "One unstrained sheet on a slab of the contact, relaxed in r²SCAN+rVV10 by our DFT code, with 0.1 eV of Gaussian smearing, from a structure that the learned potential PET-MAD had chosen and relaxed. The free sheet's HSE06 band edges, with spin–orbit shifts from r²SCAN in VASP, are placed by the electrostatic potential at the sheet's innermost atoms. The values are the cells' weighted mean.", "check_against_measurements": {"summary": "Against published spectra of 18 monolayers on clean conductors (such as those of Bruix et al.), hole barriers were 0.20 eV off (root mean square, and 0.64 at worst), and the change from one channel to another 0.13 eV off, while three monolayer transistors' electron barriers (Xing et al. and Liu et al.) were 0.16 to 0.63 eV under the calculated ones. The change from one contact to another is much less sure: in those spectra it was 0.23 eV off, no better than predicting no change (0.20), and in devices, mostly of thicker flakes that were calculated as one sheet, it was 0.34 eV off against 0.42, a gain that rests on one laboratory's series, with only 5 of 14 large calculated changes measured at half their size or more. One more measured contact gave no result, as its relaxation didn't settle. A later comparison, with one spectrum each of MoSSe, WSSe, PtTe₂, phosphorene, arsenene and PbI₂ (such as that of Sakano et al.), was worse: their hole barriers were 0.38 eV off (0.73 for phosphorene), and a change of channel 0.41 eV, against 0.73 for predicting none. Beyond those, only the dichalcogenides of Mo and W, PtSe₂, InSe and GaSe were compared. The other properties, the metallic compounds and most of the other contacts weren't.", "properties": {"electron barrier": {"bar": "missed, with an error of 0.23 eV in a change of contact in spectra, against 0.20 for predicting no change, though it met the bar in devices and, over all the spectra, for a change of channel", "least_change_taken_as_resolved": "0.45 eV"}, "hole barrier": {"bar": "missed, with an error of 0.23 eV in a change of contact in spectra, against 0.20 for predicting no change, though it met the bar in devices and, over all the spectra, for a change of channel", "least_change_taken_as_resolved": "0.45 eV"}}, "failed": {"a barrier's change between two contacts, against spectra": "an error in a change of 0.23 eV, against a bar of 0.40 and 0.20 for predicting no change, though it beat that against devices"}}, "limits": "This is an ideal, clean and static contact to an undoped sheet, unlike a metal that is evaporated straight onto one. The free sheet's edges are moved rigidly, which leaves out the contact's screening of the gap and the mixing of their states. Barriers read from transistors can be far lower. Only pure Fe, Co and Ni have spin, and no charge density wave is looked for, though a contact's free top layer can relax into one. The sheet can shift one thin slab's work function by up to about 0.3 eV.", "caution": "Some of these results are doubtful; see the notes after them.", "definitions": "The electron barrier is the sheet's conduction edge less the Fermi level, and the hole barrier the Fermi level less its valence edge. The spacing is between the two facing planes of atoms. The work of separation parts the two without letting either relax.", "free_sheet": {"structure": "black phosphorus", "lattice_A": [3.287, 4.587], "ionisation_energy_eV": 5.432, "electron_affinity_eV": 3.915}, "values": {"electron_barrier_eV": 0.461, "hole_barrier_eV": 1.056, "work_function_of_slab_underside_eV": 4.091, "vacuum_level_change_on_adding_sheet_eV": 0.432, "rigid_work_of_separation_J_per_m2": 0.727, "spacing_between_outer_planes_A": 2.97}, "cells": [{"contact_thickness": "4 planes", "contact_strains": [0.0344, -0.0117], "area_A2": 45.22, "weight": 0.5, "values": {"electron_barrier_eV": 0.406, "hole_barrier_eV": 1.111, "work_function_of_slab_underside_eV": 4.036, "vacuum_level_change_on_adding_sheet_eV": 0.429, "rigid_work_of_separation_J_per_m2": 0.729, "spacing_between_outer_planes_A": 2.967}, "largest_force_eV_per_A": 0.019, "structure_from_learned_potential": {"cell_A": [[3.287, 0.0, 0.0], [0.0, 13.76, 0.0], [0.0, 0.0, 26.151]], "symbols": ["P", "P", "P", "P", "P", "P", "P", "P", "P", "P", "P", "P", "Zr", "Zr", "Zr", "Zr", "C", "C", "C", "C", "Zr", "Zr", "Zr", "Zr", "C", "C", "C", "C", "Zr", "Zr", "Zr", "Zr", "C", "C", "C", "C", "Zr", "Zr", "Zr", "Zr", "C", "C", "C", "C"], "positions_A": [[2.464, 5.694, 19.141], [4.105, 7.165, 19.031], [4.116, 7.866, 16.85], [2.493, 9.361, 16.854], [2.51, 10.056, 19.042], [4.15, 11.528, 19.151], [4.142, 12.128, 16.996], [2.515, 13.57, 16.722], [2.49, 14.77, 18.641], [4.128, 16.203, 18.642], [4.099, 17.396, 16.721], [2.472, 18.841, 16.988], [-0.02, 10.331, 13.992], [0.022, 6.866, 13.993], [0.02, 3.422, 13.959], [-0.015, 0.017, 13.958], [1.656, 12.036, 13.946], [1.645, 8.601, 13.947], [1.632, 5.166, 13.945], [1.646, 1.72, 13.938], [1.643, 12.04, 11.662], [1.643, 8.6, 11.662], [1.643, 5.16, 11.662], [1.643, 1.72, 11.662], [0.0, 0.0, 11.69], [0.0, 10.32, 11.69], [0.0, 6.88, 11.69], [0.0, 3.44, 11.69], [0.0, 0.0, 9.35], [0.0, 10.32, 9.35], [0.0, 6.88, 9.35], [0.0, 3.44, 9.35], [1.643, 1.72, 9.312], [1.643, 12.04, 9.312], [1.643, 8.6, 9.312], [1.643, 5.16, 9.312], [1.643, 1.72, 7.066], [1.643, 12.04, 7.066], [1.643, 8.6, 7.066], [1.643, 5.16, 7.066], [3.287, 3.44, 7.0], [3.287, 0.0, 7.0], [3.287, 10.32, 7.0], [3.287, 6.88, 7.0]]}, "structure_after_dft": {"cell_A": [[3.287, 0.0, 0.0], [0.0, 13.76, 0.0], [0.0, 0.0, 26.151]], "symbols": ["P", "P", "P", "P", "P", "P", "P", "P", "P", "P", "P", "P", "Zr", "Zr", "Zr", "Zr", "C", "C", "C", "C", "Zr", "Zr", "Zr", "Zr", "C", "C", "C", "C", "Zr", "Zr", "Zr", "Zr", "C", "C", "C", "C", "Zr", "Zr", "Zr", "Zr", "C", "C", "C", "C"], "positions_A": [[2.45, 5.673, 19.166], [4.103, 7.154, 19.092], [4.124, 7.864, 16.909], [2.496, 9.362, 16.906], [2.518, 10.07, 19.092], [4.171, 11.55, 19.178], [4.174, 12.181, 17.022], [2.543, 13.645, 16.78], [2.493, 14.767, 18.742], [4.131, 16.226, 18.74], [4.08, 17.339, 16.773], [2.45, 18.805, 17.008], [-0.02, 10.323, 13.932], [0.019, 6.876, 13.932], [0.032, 3.423, 13.921], [-0.03, 0.016, 13.922], [1.655, 12.039, 13.946], [1.644, 8.601, 13.946], [1.633, 5.162, 13.944], [1.644, 1.72, 13.92], [1.643, 12.04, 11.636], [1.643, 8.6, 11.636], [1.643, 5.16, 11.636], [1.643, 1.72, 11.636], [0.0, 0.0, 11.657], [0.0, 10.32, 11.657], [0.0, 6.88, 11.657], [0.0, 3.44, 11.657], [0.0, 0.0, 9.323], [0.0, 10.32, 9.323], [0.0, 6.88, 9.323], [0.0, 3.44, 9.323], [1.643, 1.72, 9.292], [1.643, 12.04, 9.292], [1.643, 8.6, 9.292], [1.643, 5.16, 9.292], [1.643, 1.72, 7.055], [1.643, 12.04, 7.055], [1.643, 8.6, 7.055], [1.643, 5.16, 7.055], [3.287, 3.44, 6.999], [3.287, 0.0, 6.999], [3.287, 10.32, 6.999], [3.287, 6.88, 6.999]]}}, {"contact_thickness": "5 planes", "contact_strains": [0.0344, -0.0117], "area_A2": 45.22, "weight": 0.5, "values": {"electron_barrier_eV": 0.517, "hole_barrier_eV": 1.0, "work_function_of_slab_underside_eV": 4.146, "vacuum_level_change_on_adding_sheet_eV": 0.434, "rigid_work_of_separation_J_per_m2": 0.726, "spacing_between_outer_planes_A": 2.973}, "largest_force_eV_per_A": 0.023, "structure_from_learned_potential": {"cell_A": [[3.287, 0.0, 0.0], [0.0, 13.76, 0.0], [0.0, 0.0, 28.507]], "symbols": ["P", "P", "P", "P", "P", "P", "P", "P", "P", "P", "P", "P", "Zr", "Zr", "Zr", "Zr", "C", "C", "C", "C", "Zr", "Zr", "Zr", "Zr", "C", "C", "C", "C", "Zr", "Zr", "Zr", "Zr", "C", "C", "C", "C", "Zr", "Zr", "Zr", "Zr", "C", "C", "C", "C", "Zr", "Zr", "Zr", "Zr", "C", "C", "C", "C"], "positions_A": [[2.512, 10.06, 21.397], [4.152, 11.532, 21.507], [4.145, 12.132, 19.352], [2.518, 13.574, 19.075], [2.492, 14.777, 20.992], [4.129, 16.21, 20.99], [4.102, 17.398, 19.069], [2.476, 18.844, 19.338], [2.467, 19.457, 21.493], [4.108, 20.929, 21.385], [4.118, 21.631, 19.206], [2.495, 23.126, 19.21], [-0.018, 10.33, 16.338], [0.02, 6.866, 16.34], [0.018, 3.422, 16.306], [-0.016, 0.016, 16.305], [1.655, 12.037, 16.299], [1.644, 8.601, 16.301], [1.631, 5.166, 16.299], [1.645, 1.721, 16.291], [1.643, 12.04, 14.012], [1.643, 8.6, 14.012], [1.643, 5.16, 14.012], [1.643, 1.72, 14.012], [0.0, 0.0, 14.042], [0.0, 10.32, 14.042], [0.0, 6.88, 14.042], [0.0, 3.44, 14.042], [0.0, 0.0, 11.677], [0.0, 10.32, 11.677], [0.0, 6.88, 11.677], [0.0, 3.44, 11.677], [1.643, 1.72, 11.672], [1.643, 12.04, 11.672], [1.643, 8.6, 11.672], [1.643, 5.16, 11.672], [1.643, 1.72, 9.354], [1.643, 12.04, 9.354], [1.643, 8.6, 9.354], [1.643, 5.16, 9.354], [3.287, 3.44, 9.321], [3.287, 0.0, 9.321], [3.287, 10.32, 9.321], [3.287, 6.88, 9.321], [0.0, 3.44, 7.072], [0.0, 0.0, 7.072], [0.0, 10.32, 7.072], [0.0, 6.88, 7.072], [1.643, 5.16, 7.0], [1.643, 1.72, 7.0], [1.643, 12.04, 7.0], [1.643, 8.6, 7.0]]}, "structure_after_dft": {"cell_A": [[3.287, 0.0, 0.0], [0.0, 13.76, 0.0], [0.0, 0.0, 28.507]], "symbols": ["P", "P", "P", "P", "P", "P", "P", "P", "P", "P", "P", "P", "Zr", "Zr", "Zr", "Zr", "C", "C", "C", "C", "Zr", "Zr", "Zr", "Zr", "C", "C", "C", "C", "Zr", "Zr", "Zr", "Zr", "C", "C", "C", "C", "Zr", "Zr", "Zr", "Zr", "C", "C", "C", "C", "Zr", "Zr", "Zr", "Zr", "C", "C", "C", "C"], "positions_A": [[2.519, 10.074, 21.445], [4.172, 11.553, 21.532], [4.175, 12.191, 19.377], [2.544, 13.657, 19.143], [2.496, 14.771, 21.113], [4.135, 16.231, 21.111], [4.085, 17.334, 19.134], [2.455, 18.802, 19.361], [2.455, 19.435, 21.518], [4.108, 20.916, 21.446], [4.127, 21.627, 19.262], [2.499, 23.125, 19.259], [-0.02, 10.323, 16.282], [0.019, 6.876, 16.282], [0.03, 3.424, 16.271], [-0.029, 0.016, 16.272], [1.652, 12.039, 16.296], [1.644, 8.601, 16.297], [1.635, 5.162, 16.294], [1.644, 1.72, 16.27], [1.643, 12.04, 13.985], [1.643, 8.6, 13.985], [1.643, 5.16, 13.985], [1.643, 1.72, 13.985], [0.0, 0.0, 14.014], [0.0, 10.32, 14.014], [0.0, 6.88, 14.014], [0.0, 3.44, 14.014], [0.0, 0.0, 11.658], [0.0, 10.32, 11.658], [0.0, 6.88, 11.658], [0.0, 3.44, 11.658], [1.643, 1.72, 11.652], [1.643, 12.04, 11.652], [1.643, 8.6, 11.652], [1.643, 5.16, 11.652], [1.643, 1.72, 9.331], [1.643, 12.04, 9.331], [1.643, 8.6, 9.331], [1.643, 5.16, 9.331], [3.287, 3.44, 9.297], [3.287, 0.0, 9.297], [3.287, 10.32, 9.297], [3.287, 6.88, 9.297], [0.0, 3.44, 7.063], [0.0, 0.0, 7.063], [0.0, 10.32, 7.063], [0.0, 6.88, 7.063], [1.643, 5.16, 7.007], [1.643, 1.72, 7.007], [1.643, 12.04, 7.007], [1.643, 8.6, 7.007]]}}], "notes_on_the_results": {"notes": ["some of the sheet's atoms lie about a bond's length from the contact's, so mixed states may lie in its gap"]}, "run_times": ["starting structure from the learned potential PET-MAD, 2 runs (44 to 52 atoms): 29 to 37 s each on 16 vCPUs (AMD EPYC).", "r²SCAN+rVV10 relaxation in our DFT code, 2 runs (44 to 52 atoms): 75 to 111 s each on 16 vCPUs (AMD EPYC).", "r²SCAN+rVV10 single point in our DFT code, 2 runs (44 to 52 atoms): 69 to 72 s each on 16 vCPUs (AMD EPYC, Intel Xeon).", "r²SCAN+rVV10 single points on the whole and its two parts in our DFT code, 2 runs (44 to 52 atoms): 57 to 114 s each on 16 vCPUs (AMD EPYC, Intel Xeon)."]}